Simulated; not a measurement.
{"reaction": "AlMe3 → AlMe2 + Me", "what": "Loss of Me from trimethylaluminium (TMA) as a radical, in the gas", "ligands": {"Me": "methyl"}, "about": "Each species is calculated as one uncharged molecule in vacuum, in its lowest form found, whatever its form in a real solid, liquid or vapour. Molecules are chosen to fill series, and some have never been made.", "series": ["Loss of Me from MMe3 as a radical, in the gas", "Loss of X from AlMe2X as a radical, in the gas", "Loss of X from AlX3 as a radical, in the gas", "Loss of Me from AlMe2Z as a radical, in the gas", "Loss of Me from AlMeZ2 as a radical, in the gas", "Loss of Me from AlMeₙ(OH)₃₋ₙ as a radical, in the gas", "Loss of Me from AlMeₙF₃₋ₙ as a radical, in the gas", "Loss of Me from AlMeₙ(OMe)₃₋ₙ as a radical, in the gas", "Loss of Me from AlMeₙ(NH2)₃₋ₙ as a radical, in the gas", "Loss of Me from AlMeₙ(NMe2)₃₋ₙ as a radical, in the gas", "Loss of Me from AlMeₙCl₃₋ₙ as a radical, in the gas", "Loss of Me from AlMeₙH₃₋ₙ as a radical, in the gas", "Loss of Me from AlMeₙ as a radical, in the gas"], "method": {"program": "The DFT code, in Gaussian basis sets, with all electrons and scalar relativity (X2C).", "structures": "Shapes, conformers and spins were searched with the learned potential OrbMol-v2. The lowest few of each spin were then relaxed in PBE0-D3(BJ), which also gave the harmonic vibrations. That used x2c-TZVPPall on C and H, and the energies' basis on other atoms.", "energies": "Single points on those structures, each with a search for lower electronic states, in x2c-TZVPPall (quadruple zeta from K on) with added diffuse functions, and with no counterpoise correction. Open shells are unrestricted, and so is a singlet where that lowers it. Each species has the spin that is lowest in ωB97M-V, which is the main method. ωB97M(2) is a double hybrid.", "CCSD(T)": "On restricted Hartree–Fock orbitals, in x2c-TZVPPall, plus MP2's change on going to x2c-QZVPPall with added diffuse functions. Hf to Hg instead have cc-pwCVTZ-PP and cc-pwCVQZ-PP, with core potentials. The valence is correlated, with any shells just under it, and the rest is frozen. It isn't extrapolated to a complete basis.", "thermal_terms": "An ideal gas at 1 bar, of rigid rotors with PBE0-D3(BJ)'s unscaled harmonic vibrations. The entropy of modes under about 100 cm⁻¹ is damped by Grimme's formula. Only one conformer counts, so entropies and free energies of floppy molecules are rough. All the methods share these terms, and the spin–orbit shift.", "charges_and_bond_orders": "Intrinsic charges and spin populations come from the DFT code's own form of intrinsic atomic orbitals, and bond orders are Wiberg–Mayer indices in similar orbitals.", "spin_orbit_coupling": "Only degenerate radicals' first-order lowering is counted, from their PBE0 orbitals, or for a free atom from the DFT code's built-in PBE atom."}, "check_against_measurements": "This reaction counts as unchecked, as the check had too few cases like it. On 36 measured main-group bond enthalpies (nearly all to H, halogens or alkyls, and none of them to Ga or In), ωB97M-V is off by a mean of 10 kJ/mol (3.1%), and passes the marks that were set beforehand.", "check_of_the_search": "Of 139 random reactions that were searched again, with 2.5 times the effort and other random starts, 0 of 263 species and 2 of 32 saddles came out over 4 kJ/mol lower. The largest fall in a barrier was 41 kJ/mol (13%). The reaction enthalpies moved by a mean of 0.1 kJ/mol (0.04%). That leaves out 1 whose repeat hadn't ended.", "products_less_reactants": {"enthalpy_at_298_K_kJ_per_mol": {"ωB97M-V": 356.5, "PBE0-D3(BJ)": 332.0, "r²SCAN-D4": 319.8, "ωB97M(2)": 351.7, "CCSD(T)": 344.5}, "agreement": "The 5 values agree on its sign. They span 37 kJ/mol, or 10% of ωB97M-V's.", "its_parts_kJ_per_mol": {"ωB97M-V electronic energy": 369.3, "spin–orbit shift": 0.0, "PBE0-D3(BJ) zero-point energy": -16.5, "heating to 298 K": 3.7}, "PBE0-D3(BJ)_entropy_at_298_K_J_per_mol_K": 150, "ωB97M-V_Gibbs_energy_at_1_bar_kJ_per_mol": {"298 K": 312, "500 K": 280, "700 K": 248}, "D3(BJ)_dispersion's_part_of_PBE0's_value_kJ_per_mol": 4.3}, "the_broken_bond_in_PBE0-D3(BJ)": {"ligand": "Me", "distances_Å": {"Al–C": 1.958}, "bond_order": 0.82, "relaxed_force_constant_N_per_m": 225, "ligand's_intrinsic_charge_e": -0.4, "ligand's_Bader_charge_e": -0.77, "electronic_energy_to_part_the_unrelaxed_fragments_kJ_per_mol": 386, "their_relaxation_afterwards_kJ_per_mol": {"the rest": -1, "the ligand": -40}}, "ceilings_on_the_rate": {"method": "A rough ceiling, as no path was searched: the equilibrium constant, times the rate at which the two products would rejoin if every collision of hard spheres 5 Å across did so, and at most kT/h. A barrier to rejoining, a change of spin or the need to line up makes the real rate lower, perhaps by powers of ten. It's the forward rate alone, in the high-pressure limit, so a small molecule at a reactor's pressure can be far slower, and a surface far faster. The rates aren't checked against measurements, and an error of 10 kJ/mol changes one 8-fold at 300 °C. The methods share their entropies, whose error can be tenfold too, and isn't in the spread.", "200 °C": {"log10_of_the_rate_per_s": {"ωB97M-V": -21.3, "PBE0-D3(BJ)": -18.6, "r²SCAN-D4": -17.3, "ωB97M(2)": -20.8, "CCSD(T)": -20.0}, "spread_across_methods_in_powers_of_ten": 4.1, "in_ωB97M-V": {"set_by": "the products' parting", "ΔH_kJ_per_mol": 356, "log10_of_the_prefactor_of_exp(−ΔH/RT)_per_s": 18.0}}, "300 °C": {"log10_of_the_rate_per_s": {"ωB97M-V": -14.4, "PBE0-D3(BJ)": -12.2, "r²SCAN-D4": -11.1, "ωB97M(2)": -14.0, "CCSD(T)": -13.3}, "spread_across_methods_in_powers_of_ten": 3.3, "in_ωB97M-V": {"set_by": "the products' parting", "ΔH_kJ_per_mol": 356, "log10_of_the_prefactor_of_exp(−ΔH/RT)_per_s": 18.0}}, "400 °C": {"log10_of_the_rate_per_s": {"ωB97M-V": -9.6, "PBE0-D3(BJ)": -7.7, "r²SCAN-D4": -6.8, "ωB97M(2)": -9.2, "CCSD(T)": -8.7}, "spread_across_methods_in_powers_of_ten": 2.8, "in_ωB97M-V": {"set_by": "the products' parting", "ΔH_kJ_per_mol": 355, "log10_of_the_prefactor_of_exp(−ΔH/RT)_per_s": 17.9}}}, "species": [{"species": "AlMe3", "name": "trimethylaluminium (TMA)", "formula": "C3H9Al", "spin": "singlet", "starts_relaxed": {"by the learned potential": 16, "by DFT, until clearly higher": 1}, "in_PBE0-D3(BJ)": {"bonds_to_the_centre": [{"ligand": "Me", "count": 3, "distances_Å": {"Al–C": 1.957}, "bond_order": 0.82, "relaxed_force_constant_N_per_m": 226, "ligand's_intrinsic_charge_e": -0.39}], "angles_degrees": {"C–Al–C": [119, 120, 121]}, "centre's_charge_e": {"intrinsic": 1.19, "Bader": 2.3}, "dipole_moment_D": 0.01, "highest_filled_level_eV": -7.54, "orbital_gap_eV": 7.11, "zero_point_energy_kJ_per_mol": 277.2, "entropy_at_298_K_J_per_mol_K": 356, "strongest_harmonic_infrared_bands_[cm⁻¹,km/mol]": [[710, 88], [755, 318], [1215, 91], [3097, 34], [3124, 45]], "atoms_Å": "Al 0.000 0.000 0.000; C -1.890 -0.506 -0.038; H -2.042 -1.444 0.507; H -2.235 -0.693 -1.060; H -2.550 0.240 0.410; C 0.627 1.535 1.042; H -0.177 2.063 1.559; H 1.144 2.259 0.404; H 1.358 1.224 1.796; C 1.309 -1.064 -0.994; H 1.976 -1.596 -0.306; H 0.851 -1.812 -1.645; H 1.955 -0.432 -1.612"}}, {"species": "AlMe2", "name": "dimethylaluminium", "formula": "C2H6Al", "spin": "doublet", "⟨S²⟩_in_ωB97M-V": 0.751, "starts_relaxed": {"by the learned potential": 16, "by DFT, until clearly higher": 1}, "in_PBE0-D3(BJ)": {"bonds_to_the_centre": [{"ligand": "Me", "count": 2, "distances_Å": {"Al–C": 1.969}, "bond_order": 0.87, "relaxed_force_constant_N_per_m": 207, "ligand's_intrinsic_charge_e": -0.38}], "angles_degrees": {"C–Al–C": [118]}, "centre's_charge_e": {"intrinsic": 0.76, "Bader": 1.49}, "centre's_intrinsic_spin_population": 0.82, "dipole_moment_D": 0.43, "highest_filled_level_eV": -4.98, "orbital_gap_eV": 3.22, "zero_point_energy_kJ_per_mol": 182.5, "entropy_at_298_K_J_per_mol_K": 312, "strongest_harmonic_infrared_bands_[cm⁻¹,km/mol]": [[672, 60], [738, 74], [1185, 15], [3021, 20], [3096, 20]], "atoms_Å": "Al 0.000 0.000 0.000; C 1.318 0.238 1.444; H 0.907 0.658 2.362; H 1.767 -0.732 1.685; H 2.128 0.891 1.100; C 0.656 -0.666 -1.733; H 1.182 -1.616 -1.586; H -0.125 -0.820 -2.479; H 1.383 0.043 -2.143"}}, {"species": "Me", "name": "methyl radical", "formula": "CH3", "smiles": "[CH3]", "spin": "doublet", "⟨S²⟩_in_ωB97M-V": 0.753}], "run_times": ["search over shapes, conformers and spins, with the learned potential OrbMol-v2, 3 runs (4 to 13 atoms): 14 to 30 s each on 4 vCPUs (AMD EPYC).", "PBE0-D3(BJ) relaxations and vibrations, in the DFT code, 3 runs (4 to 13 atoms): 14 to 30 s each on 4 vCPUs (AMD EPYC, Intel Xeon).", "single points in four functionals, with PBE0's charges and bond orders, in the DFT code, 3 runs (4 to 13 atoms): 15 to 47 s each on 4 vCPUs (AMD EPYC).", "CCSD(T) in a triple-zeta basis, and MP2 in a quadruple-zeta one, in the DFT code (13 atoms): 12 s on 16 vCPUs (AMD EPYC).", "CCSD(T) in a triple-zeta basis, and MP2 in a quadruple-zeta one, in the DFT code (9 atoms): 18 s on 8 vCPUs (AMD EPYC).", "CCSD(T) in a triple-zeta basis, and MP2 in a quadruple-zeta one, in the DFT code (4 atoms): 4 s on 4 vCPUs (AMD EPYC).", "PBE0-D3(BJ) single points of the two unrelaxed fragments, in the DFT code (9 atoms): 4 s on 4 vCPUs (AMD EPYC)."]}